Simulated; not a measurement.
{"formula": "Yb2Zn(SO4)2(TeO3)2", "space_group": "P-1", "property": "refractive index and optical absorption", "method": {"name": "r²SCAN by independent particles, moved to HSE06's gap, without excitons, local fields, phonons or spin–orbit coupling", "program": "dft", "known_error": "We have no test on compounds of ytterbium, and in our tests on 54 other crystals with direct gaps over 1.2 eV, it missed the refractive index measured below the gap by 3% on average."}, "notes": ["Spin–orbit coupling, which is left out, splits a partly filled f shell, and may change the gap and this spectrum markedly.", "The onsets share the error of HSE06's gap. We have no test on such magnets, and in our tests on 44 magnetic insulators of 3d metals HSE06 missed the measured gap by 0.7 eV on average.", "Coordinates of k are in the reciprocal axes of the conventional cell.", "The remaining notes are on the crystal's structure and ground state.", "r²SCAN binds trivalent Yb too weakly, by about 0.6 eV for each Yb atom beyond its usual error, and divalent YbCl₂ by 0.4, in our tests against measurement. It also puts Yb's filled 4f levels too high, which narrows the gap of a compound of divalent Yb or closes it.", "Beside the open 4f shell of trivalent Ce, Eu or Yb, the gap in r²SCAN usually opens at the 4f levels, and was 4 to 8 times too narrow in our tests on five oxides.", "With spin–orbit coupling a gap in r²SCAN is usually too narrow, so it needn't be nearer the real one than the gap without.", "r²SCAN can choose the wrong magnetic order, or give one to a crystal that really has none."], "caution": "Some of these results are doubtful; see the notes after them.", "structure": {"cell": {"a": 5.414, "b": 8.092, "c": 8.06, "alpha": 112.76, "beta": 107.37, "gamma": 96.89}, "sites": [["Yb", "2i", 0.338, 0.2673, 0.4723], ["Zn", "1a", 0, 0, 0], ["Te", "2i", 0.3685, 0.7316, 0.8465], ["S", "2i", 0.0821, 0.7824, 0.2731], ["O", "2i", 0.0422, 0.2211, 0.9183], ["O", "2i", 0.054, 0.8006, 0.7607], ["O", "2i", 0.1264, 0.3136, 0.6864], ["O", "2i", 0.2058, 0.9748, 0.4276], ["O", "2i", 0.2952, 0.683, 0.2711], ["O", "2i", 0.3649, 0.5715, 0.6026], ["O", "2i", 0.3961, 0.0827, 0.1641]], "relaxed_in": "r²SCAN", "starting_structure": "a calculated one from the Materials Project"}, "values": {"refractive_index_at_long_wavelengths": 1.7, "electronic_permittivity": 2.88, "refractive_index_at_589_nm": 1.71, "refractive_index_at_589_nm_by_polarisation": {"at 24° from c": 1.67, "at 42° from a": 1.74, "at 48° from a": 1.74}, "birefringence_at_long_wavelengths": 0.067, "birefringence_at_589_nm": 0.071, "abbe_number": 56, "onset_of_direct_absorption_at_1_per_μm_eV": 4.53, "onset_above_band_gap_eV": 0.06, "onset_of_direct_absorption_at_10_per_μm_eV": 5.12, "direct_absorption_at_589_nm_per_μm": 0, "efficiency_of_an_ideal_solar_cell_0.5_μm_thick_by_direct_absorption_percent": 0.0}, "ground_state": {"method": "r²SCAN", "program": "dft", "energy_above_hull_meV_per_atom": 0, "magnetic_order": "ferromagnetic", "kind_of_order_is_decided_in_this_method": false}, "notes_on_the_results": {"notes": ["The shift to HSE06's gap, of 3.66 eV, is probably set by d or f levels. It would then be false for the other transitions, and this spectrum far from the real one.", "Every transition is moved up by 3.66 eV, which makes the least direct gap 4.51 eV, as in HSE06. The band gap in HSE06 is 4.47 eV, and without phonons nothing is absorbed between the two.", "The transition across r²SCAN's least direct gap, at the zone-boundary point k = (0.5, 0.5, −0.5), is forbidden or nearly so: its Kane energy 2|p|²/m is under 0.01 eV. No transition at that point up to 3.0 eV higher has a mean Kane energy of 1 eV.", "The polarisations' onsets lie close together: their spread, from where one reaches 1 per μm to where all do, is 0.03 eV.", "Up to 12 eV, the mean ε₂, smoothed, has peaks of 0.57 at 4.8 eV, 0.65 at 5.2 eV, 2.6 at 9.4 eV and 3.1 at 11.4 eV.", "The shift exceeds the gap that it corrects, so the strength of the absorption near the edge is uncertain. Where that absorption is strong, the index is uncertain too, even at long wavelengths. In a magnet one shift for all transitions is crude, and those within an ion's own shell, which colour many such crystals, are missing. If p, d or f levels of Te form a band edge, spin–orbit coupling mixes them, which can brighten a weak or forbidden transition, though not one that parity forbids. r²SCAN misplaces the f levels of Yb, so the transitions from or to them are unreliable.", "The remaining notes are on the crystal's structure and ground state.", "The magnetic order is undecided, since the lowest states are too close to rank with confidence."]}, "run_times": {"this_property": ["HSE06 single point with band energies (21 atoms, 36 k-points, bands at 8 k-points, spin-polarised): 18 min on 16 vCPUs (AMD EPYC).", "r²SCAN single point with independent-particle optics, 2 runs (21 atoms, 160 k-points, spin-polarised): 4.1 min (1 k-point for the optics, 38 empty bands) and 14 min (74 empty bands) on 16 vCPUs (AMD EPYC).", "Together these used 9.5 vCPU-hours."]}}